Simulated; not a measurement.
{"formula": "VFeCoGe", "space_group": "F-43m", "property": "optical response and colour of a metal", "method": {"name": "r²SCAN", "program": "dft", "known_error": "In our tests on 21 metals, its reflectance near 633 nm missed the measured one by 4 percentage points in the median, but by 19 to 28 in copper, TiN and AuAl₂, and in an earlier test by 38 in VN."}, "notes": ["The spectrum is that of independent particles, without local fields or spin–orbit coupling. The free electrons' damping isn't calculated, but taken as 0.1 eV. The transitions between bands are smeared by 0.1 eV, and their lifetimes, which would smooth peaks and dips, are left out.", "A reflectance is a flat surface's at normal incidence, and the colour is that of its mirror reflection in daylight. They and ε are means over polarisations. The film is free-standing and has that mean ε, and the sunlight is AM1.5G. The sphere is far smaller than the wavelength, and a value for a range is a mean over photon energy.", "These are the figures of the magnetic order that is given, and can change much with that order. The plasma energy and colour can be far off if the moments are false.", "The lowest plasmon is taken as the first energy at which ε₁ rises through zero with an ε₂ under 2, or under 5 if that zero is sharp. The strongest peak of energy loss can lie far higher. Over 8 eV ε₁ often grazes zero, so the plasmon can be many eV wide, and another zero could have counted. Its energy hasn't been tested against measurement.", "The remaining notes are on the crystal's structure and ground state.", "r²SCAN puts the magnetic metals Cr, Fe and Co too low in energy beside many of their compounds, so one that has been made can seem unstable, most of all where that element is among its competing phases.", "r²SCAN can give a metal moments that are too large, or that the real one lacks, and can choose the wrong order."], "values": {"unscreened_plasma_energy_of_free_electrons_eV": 2.01, "lowest_plasmon_eV": 21.53, "interband_onset_eV": 0.41, "reflectance_percent": {"450 nm": 61, "550 nm": 64, "633 nm": 64, "650 nm": 63}, "permittivity_at_633_nm": {"ε1": 22, "ε2": 50}, "interband_ε2": {"0.5 eV": 6.9, "0.75 eV": 29, "1 eV": 19, "1.25 eV": 13, "1.5 eV": 22, "2 eV": 49, "3 eV": 21, "5 eV": 9.4}, "colour_CIELAB": {"L*": 84, "a*": -2, "b*": 2, "C*": 3}, "sunlight_absorbed_by_an_opaque_piece_percent": 42, "daylight_through_a_10_nm_film_percent": 8, "absorption_of_a_small_sphere_in_water_um2_per_um3": {"400 to 700 nm": 7.9, "700 to 1350 nm": 1.7}, "mean_interband_ε2_from_800_to_2500_nm": 19}, "structure": {"cell": {"a": 5.714}, "sites": [["V", "4a", 0, 0, 0], ["Fe", "4c", 0.25, 0.25, 0.25], ["Co", "4d", 0.75, 0.75, 0.75], ["Ge", "4b", 0.5, 0.5, 0.5]], "relaxed_in": "r²SCAN", "starting_structure": "a calculated one from the Materials Project"}, "ground_state": {"method": "r²SCAN", "program": "dft", "energy_above_hull_meV_per_atom": 112, "magnetic_order": "ferromagnetic"}, "notes_on_the_results": {"notes": ["The mean ε₁ first rises through zero at 0.29 eV, but with an ε₂ of 15 that is too damped to count as a plasmon. The lowest zero that is sharp, or has little loss, is the plasmon at 21.53 eV.", "Up to 8 eV, the mean ε₂ of the transitions between bands has local peaks of 28 at 0.8 eV and 49 at 2.0 eV. It first reaches 1 at 0.41 eV. A clear window, in which it stays under 1 just above the plasmon, is looked for only where the plasmon lies under 5 eV.", "The absorption of a small sphere of it in water has no strong, clear peak between 0.5 and 5 eV, but rises to 54 μm² per μm³ by 5 eV. The sphere's plasmon needs ε₁ near −3.5 and a small ε₂."]}, "run_times": {"this_property": ["r²SCAN single point with independent-particle optics (4 atoms, 6,912 k-points, 63 bands, k·p interpolation between the k-points, spin-polarised): 2.5 min on 4 vCPUs (AMD EPYC)."]}}